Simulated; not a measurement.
{"formula": "La2Be2GeO7", "space_group": "P-42_1m", "property": "electronic permittivity and Born charges", "method": {"name": "HSE06 perturbation theory, with the ions held, on the structure from r²SCAN", "program": "dft", "known_error": "In our tests of HSE06 on 19 crystals without moments, the electronic permittivity was typically 2% from the measured one, and at worst 35% too low."}, "notes": ["The indices and the reflectance, at normal incidence, hold well below the gap and above the vibrations, and the polarisability is by Clausius and Mossotti's relation. A single permittivity is a mean over directions, and the single index and the reflectance follow from the mean electronic permittivity. The principal indices are listed lowest first, and the birefringence is their spread.", "Tensors have x along a and y in the plane of a and b, and a Born tensor is that of the atom at its site's listed position, with a row for each direction of the field. An element's sites are numbered in the structure's order.", "The structure's stability wasn't tested in HSE06.", "The remaining notes are on the crystal's structure and ground state.", "The gap in r²SCAN is typically 20 to 30% too narrow, by our tests."], "values": {"electronic_permittivity": 3.49, "refractive_index": 1.87, "principal_refractive_indices": [1.839, 1.884, 1.884], "birefringence": 0.045, "reflectance_below_the_gap": 0.092, "electronic_polarisability_Å3_per_formula_unit": 15.9, "electronic_permittivity_tensor": [[3.55, 0, 0], [0, 3.55, 0], [0, 0, 3.38]], "born_charges_e": [{"site": "La", "mean": 3.99, "tensor": [[4.12, 0.45, -0.02], [0.45, 4.12, -0.02], [-0.27, -0.27, 3.72]]}, {"site": "Be", "mean": 1.86, "tensor": [[1.75, -0.05, -0.01], [-0.05, 1.75, -0.01], [0.16, 0.16, 2.09]]}, {"site": "Ge", "mean": 3.42, "tensor": [[3.49, 0.1, 0], [-0.1, 3.49, 0], [0, 0, 3.3]]}, {"site": "O1", "mean": -2.22, "tensor": [[-2.2, 0.05, 0], [0.05, -2.2, 0], [0, 0, -2.26]]}, {"site": "O2", "mean": -2.32, "tensor": [[-2.3, -0.34, -0.05], [-0.34, -2.3, -0.05], [-0.05, -0.05, -2.35]]}, {"site": "O3", "mean": -2.07, "tensor": [[-1.99, -0.22, 0.25], [-0.17, -2.23, 0.24], [0.25, 0.32, -1.99]]}]}, "structure": {"cell": {"a": 7.682, "c": 4.959}, "sites": [["La", "4e", 0.1608, 0.6608, 0.498], ["Be", "4e", 0.3672, 0.8672, 0.0372], ["Ge", "2a", 0, 0, 0], ["O", "2c", 0, 0.5, 0.8357], ["O", "4e", 0.3577, 0.8577, 0.7191], ["O", "8f", 0.077, 0.1735, 0.803]], "relaxed_in": "r²SCAN", "starting_structure": "a measured one from the Crystallography Open Database"}, "ground_state": {"method": "r²SCAN", "program": "dft", "energy_above_hull_meV_per_atom": 0, "magnetic_order": "none"}, "run_times": {"this_property": ["HSE06 single point (24 atoms, 8 k-points): 14 s on 16 vCPUs (AMD EPYC).", "HSE06 DFPT permittivity and Born charges with their ground state (24 atoms, 8 k-points, further k-points of its own for the field's response): 57 s on 16 vCPUs (AMD EPYC).", "Together these used 19 vCPU-minutes."]}}